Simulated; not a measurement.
{"formula": "Ba2Ga2SiO7", "space_group": "P2_1", "property": "electronic permittivity and Born charges", "method": {"name": "HSE06 perturbation theory, with the ions held, on the structure from r²SCAN", "program": "dft", "known_error": "In our tests of HSE06 on 19 crystals without moments, the electronic permittivity was typically 2% from the measured one, and at worst 35% too low."}, "notes": ["The indices and the reflectance, at normal incidence, hold well below the gap and above the vibrations, and the polarisability is by Clausius and Mossotti's relation. A single permittivity is a mean over directions, and the single index and the reflectance follow from the mean electronic permittivity. The principal indices are listed lowest first, and the birefringence is their spread.", "Tensors have x along a and y in the plane of a and b, and a Born tensor is that of the atom at its site's listed position, with a row for each direction of the field. An element's sites are numbered in the structure's order.", "The structure's stability wasn't tested in HSE06.", "The remaining notes are on the crystal's structure and ground state.", "The gap in r²SCAN is typically 20 to 30% too narrow, by our tests."], "structure": {"cell": {"a": 5.602, "b": 8.142, "c": 8.146, "beta": 89.99}, "sites": [["Ba", "2a", 0.0022, 0, 0.0919], ["Ba", "2a", 0.0144, 0.6757, 0.4176], ["Ga", "2a", 0.4751, 0.4773, 0.6082], ["Ga", "2a", 0.4994, 0.3354, 0.2456], ["Si", "2a", 0.4616, 0.1953, 0.8902], ["O", "2a", 0.2064, 0.9796, 0.3869], ["O", "2a", 0.2531, 0.6953, 0.1038], ["O", "2a", 0.3129, 0.6654, 0.6808], ["O", "2a", 0.318, 0.4144, 0.4157], ["O", "2a", 0.3307, 0.2518, 0.0647], ["O", "2a", 0.3386, 0.0158, 0.8441], ["O", "2a", 0.3494, 0.3217, 0.7543]], "relaxed_in": "r²SCAN", "starting_structure": "a guess, made by putting other elements into another crystal's structure, and relaxing or resizing it with learned potentials"}, "values": {"electronic_permittivity": 2.96, "refractive_index": 1.72, "principal_refractive_indices": [1.72, 1.72, 1.724], "birefringence": 0.004, "reflectance_below_the_gap": 0.07, "electronic_polarisability_Å3_per_formula_unit": 17.5, "electronic_permittivity_tensor": [[2.97, 0, 0], [0, 2.96, 0], [0, 0, 2.96]], "born_charges_e": [{"site": "Ba1", "mean": 2.66, "tensor": [[2.91, -0.02, 0.01], [-0.01, 2.43, -0.25], [0.01, -0.25, 2.66]]}, {"site": "Ba2", "mean": 2.63, "tensor": [[2.78, 0, -0.03], [0.01, 2.66, -0.38], [-0.03, -0.37, 2.44]]}, {"site": "Ga1", "mean": 2.61, "tensor": [[2.67, 0.01, -0.02], [-0.03, 2.6, 0.09], [0.05, 0.04, 2.56]]}, {"site": "Ga2", "mean": 2.8, "tensor": [[2.12, -0.02, 0], [-0.12, 3.14, 0], [-0.03, -0.02, 3.16]]}, {"site": "Si", "mean": 3.06, "tensor": [[2.95, -0.07, 0.07], [-0.02, 3.1, -0.04], [0.02, 0.03, 3.14]]}, {"site": "O1", "mean": -2.05, "tensor": [[-2.34, 0.02, -0.03], [0.05, -1.92, -0.16], [0, -0.14, -1.88]]}, {"site": "O2", "mean": -1.9, "tensor": [[-2.36, -0.03, -0.07], [-0.03, -1.64, -0.15], [-0.07, -0.18, -1.69]]}, {"site": "O3", "mean": -1.95, "tensor": [[-1.82, -0.15, -0.11], [-0.1, -2.27, -0.28], [-0.12, -0.25, -1.77]]}, {"site": "O4", "mean": -1.94, "tensor": [[-1.77, 0.17, 0.13], [0.19, -1.8, -0.31], [0.06, -0.33, -2.25]]}, {"site": "O5", "mean": -1.95, "tensor": [[-1.67, -0.11, -0.06], [-0.09, -1.67, -0.32], [0.06, -0.36, -2.52]]}, {"site": "O6", "mean": -1.94, "tensor": [[-1.62, 0.04, 0.18], [-0.08, -2.52, -0.37], [0.18, -0.38, -1.69]]}, {"site": "O7", "mean": -2.03, "tensor": [[-1.85, 0.05, -0.07], [0.09, -2.11, 0.66], [-0.13, 0.65, -2.14]]}]}, "ground_state": {"method": "r²SCAN", "program": "dft", "energy_above_hull_meV_per_atom": 0, "magnetic_order": "none"}, "run_times": {"this_property": ["HSE06 single point (24 atoms, 8 k-points): 21 s on 16 vCPUs (AMD EPYC).", "HSE06 DFPT permittivity and Born charges with their ground state (24 atoms, 8 k-points): 6.5 min on 16 vCPUs (AMD EPYC).", "Together these used 1.8 vCPU-hours."]}}